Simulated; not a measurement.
{"formula": "Na2Ru(NO)(NO2)4(OH)·2H2O", "space_group": "C2/m", "property": "orbital make-up of the electronic states", "method": {"name": "r²SCAN, with Löwdin's projections of the states", "program": "our DFT code", "known_error": "In our tests on 61 crystals, our DFT code and VASP agreed within 0.05 eV on a centre and 1 point on a share nine times in ten, but another choice of orbitals often changes a share by 10 to 60% of itself, and typically moves a centre by 0.1 eV, or by 0.3 for an early metal's d and 0.7 for a metal's p."}, "notes": ["Our DFT code projects the states on free atoms' orbitals, made orthogonal by Löwdin's method, and our own script averages over energy, so counts and shares are approximate.", "A shell's centre is the mean energy of the middle 80% of its filled states, over all its element's atoms, and its marks are the means around their 10% and 90% points. Its count includes its share of the bonds, so a formally empty shell has one too.", "What a shell has below the lowest energy that is counted, as in the 2s bands of N, O and F, is left out, so its count can be short.", "Energies are from the valence-band top, and states are counted down to −12 eV. A shell may have gaps between its marks, so its centre is a mean and needn't be a level. Weight in a distant band can pull a mark far out, and the centre too.", "The shares of the highest filled and the lowest empty state are means over any states that are degenerate with them. Those within 0.3 eV can differ, since a flatter band nearby can outweigh that state.", "The rest of the states lies in shells that aren't named, such as most elements' outer s, or in no orbital, as between the atoms. Most metals' empty p shells aren't projected on, so their neighbours' counts and shares take in part of that weight.", "The remaining notes are on the crystal's structure and ground state.", "The gap in r²SCAN is typically 20 to 30% too narrow, by our tests."], "structure": {"cell": {"a": 12.622, "b": 14.349, "c": 7.517, "beta": 121.33}, "sites": [["Na", "4e", 0.25, 0.25, 0], ["Na", "4g", 0, 0.1086, 0], ["Ru", "4i", 0.2654, 0, 0.5031], ["N", "4i", 0.4245, 0, 0.689], ["N", "8j", 0.2142, 0.3946, 0.6706], ["N", "8j", 0.2306, 0.1029, 0.6655], ["H", "4i", 0.0418, 0, 0.3621], ["H", "8j", 0.0163, 0.2093, 0.686], ["H", "8j", 0.0428, 0.2794, 0.2364], ["O", "4i", 0.0881, 0, 0.2919], ["O", "4i", 0.4723, 0, 0.1859], ["O", "8j", 0.0173, 0.2294, 0.8094], ["O", "8j", 0.1268, 0.1077, 0.6418], ["O", "8j", 0.1326, 0.3359, 0.5796], ["O", "8j", 0.1859, 0.3432, 0.2135], ["O", "8j", 0.2164, 0.1087, 0.1374]], "relaxed_in": "r²SCAN", "starting_structure": "a measured one from the Crystallography Open Database"}, "values": {"filled_shells": {"Ru 4d": {"electrons_per_atom": 6.3, "centre_eV": -2.54, "lower_mark_eV": -8.2, "upper_mark_eV": -0.8}, "N 2p": {"electrons_per_atom": 2.6, "centre_eV": -7.25, "lower_mark_eV": -9.2, "upper_mark_eV": -4.0}, "H 1s": {"electrons_per_atom": 0.3, "centre_eV": -6.84, "lower_mark_eV": -8.0, "upper_mark_eV": -3.9}, "O 2p": {"electrons_per_atom": 4.5, "centre_eV": -3.72, "lower_mark_eV": -8.1, "upper_mark_eV": -0.8}}, "shares_within_0.3_eV_of_the_valence_band_top_percent": {"O 2p": 72, "N 2p": 15, "Ru 4d": 1, "the rest": 12}, "shares_within_0.3_eV_of_the_conduction_band_bottom_percent": {"N 2p": 44, "O 2p": 31, "Ru 4d": 23, "the rest": 2}, "shares_of_the_highest_filled_state_percent": {"O 2p": 72, "N 2p": 16, "the rest": 11}, "shares_of_the_lowest_empty_state_percent": {"N 2p": 46, "O 2p": 29, "Ru 4d": 23, "the rest": 2}}, "ground_state": {"method": "r²SCAN", "program": "our DFT code", "energy_above_hull_meV_per_atom": 85, "magnetic_order": "none"}, "run_times": {"this_property": ["Our DFT code, r²SCAN single point with density of states (50 atoms, 36 k-points, 441-point k-mesh for the density of states): 95 s on 16 vCPUs (AMD EPYC)."]}}